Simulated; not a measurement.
{"formula": "Rb3Nd2AcSe6", "space_group": "C2/m", "property": "relaxed structure and formation energy", "method": {"name": "r²SCAN+rVV10", "program": "our DFT code", "known_error": "On compounds with a large volume per atom in our tests, it missed measured formation enthalpies by 0.06 eV per atom and volumes by 1.7% on average."}, "notes": ["A learned potential took the relaxation's first steps, and DFT finished it. No distortion of lower symmetry was looked for, except any that an order of spins or orbitals brings, so the crystal may be unstable against one.", "The values with spin–orbit coupling rest on a further run, with no atom moved. All the others leave it out.", "The hull is built from a list of measured and predicted phases of these elements, in the same method. Most of those were relaxed by a learned potential and then loosely by DFT, which in a few left the potential's cell as it was.", "A label such as Rb1 counts that element's sites, in the structure's order.", "The formation energy is relative to bcc Rb, double hcp Nd, fcc Ac and trigonal Se.", "Our list of phases has no other structure of this formula, so none was compared.", "Nd is calculated as trivalent, with its 4f electrons held in the core, so their moment and levels are left out. Its PAW file is pslibrary's, regenerated with an added f projector that was set by agreement with VASP.", "Holding 4f in the core leaves false steps in formation energy from one lanthanide to the next. The energy above the hull mostly cancels these steps. A frozen 4f shell overstates the lanthanides' contraction. In our r²SCAN tests against measured cells, insulators' volumes were typically 2% too large with Pr or Nd and 1 to 2% too small with Dy to Tm, against 0.5% too large with Y, La or Lu.", "Actinium has no stable isotope, so this crystal is radioactive.", "The gap in r²SCAN+rVV10 is usually too narrow, but the 4f levels that are left out, above all Pr's and Tb's, can really lie inside a wide gap, and make the real one narrower still.", "With spin–orbit coupling a gap in r²SCAN+rVV10 is usually too narrow, so it needn't be nearer the real one than the gap without.", "Its values with spin–orbit coupling are our DFT code's without it, plus the changes that VASP finds in r²SCAN, since our DFT code can't add it with our PAW files that hold 4f electrons in the core."], "structure": {"cell": {"a": 7.653, "b": 13.256, "c": 8.313, "beta": 107.89}, "sites": [["Rb", "2a", 0, 0, 0], ["Rb", "4g", 0, 0.3351, 0], ["Nd", "4h", 0, 0.1669, 0.5], ["Ac", "2d", 0, 0.5, 0.5], ["Se", "4i", 0.2239, 0, 0.7056], ["Se", "8j", 0.2411, 0.3277, 0.7061]], "relaxed_in": "r²SCAN+rVV10", "before_relaxation": {"source": "a calculated one from the Alexandria database", "space_group": "C2/m", "cell": {"a": 7.719, "b": 13.37, "c": 8.44, "beta": 107.76}, "sites": [["Rb", "2a", 0, 0, 0], ["Rb", "4g", 0, 0.3343, 0], ["Nd", "4h", 0, 0.1668, 0.5], ["Ac", "2d", 0, 0.5, 0.5], ["Se", "4i", 0.2235, 0, 0.7029], ["Se", "8j", 0.2398, 0.3279, 0.7029]]}}, "values": {"formation_energy_eV_per_atom": -2.042, "energy_above_hull_meV_per_atom": 5, "band_gap_eV": 2.39, "gap_is_direct": false, "least_direct_gap_eV": 2.67, "density_g_per_cm3": 5.16, "volume_Å3_per_atom": 33.44, "magnetic_order_without_4f_moments": "none", "formation_energy_with_spin_orbit_eV_per_atom": -2.033, "band_gap_with_spin_orbit_eV": 2.24, "least_direct_gap_with_spin_orbit_eV": 2.6, "dimensions_of_bonding": 3, "is_polar": false, "nearest_neighbours_Å": {"Nd–Se": 2.99, "Ac–Se": 3.1, "Rb–Se": 3.39}, "neighbours": {"Rb1": "6 Se (2 at 3.39 and 4 at 3.48 Å) [RbSe₆ octahedron, angles 78 to 102°]", "Rb2": "6 Se (2 at 3.40, 2 at 3.47 and 2 at 3.49 Å) [RbSe₆ octahedron, angles 78 to 102°]", "Nd": "6 Se at 2.99 Å [NdSe₆ octahedron, angles 85 to 93°]", "Ac": "6 Se at 3.10 Å [AcSe₆ octahedron, angles 85 to 95°]", "Se1": "2 Nd at 2.99 Å, 1 Ac at 3.10 Å and 3 Rb (1 at 3.39 and 2 at 3.47 Å)", "Se2": "2 Nd at 2.99 Å, 1 Ac at 3.10 Å and 3 Rb (1 at 3.40, 1 at 3.48 and 1 at 3.49 Å)"}, "lowest_mixture_of_other_formulas": [{"formula": "RbNdSe2", "space_group": "R-3m", "share_of_atoms": 0.667, "formation_energy_eV_per_atom": -2.024, "structure_is_from": "the Materials Project"}, {"formula": "RbAcSe2", "space_group": "R-3m", "share_of_atoms": 0.333, "formation_energy_eV_per_atom": -2.092, "structure_is_by_analogy": true}], "energy_above_that_mixture_meV_per_atom": 5}, "notes_on_the_results": {"notes": ["Through its 6 Se, Nd shares edges with 3 Nd and 3 Ac. Through its 6 Se, Ac shares edges with 6 Nd. That count leaves out Rb.", "No moments survive from a start with parallel spins.", "The band gap is indirect, from Γ to the zone-boundary point k = (0, 1, 0). The least direct gap lies at the zone-boundary point k = (0, 1, 0). Here k is in the reciprocal axes of the conventional cell.", "In VASP's r²SCAN, the gap with spin–orbit coupling is 2.29 eV, against 2.45 eV without it. Its band edges weren't searched for again with spin–orbit coupling, so its gap with that may be too wide."]}, "run_times": {"relaxation_and_ground_state": ["The learned potential PET-OMat, first guess at the structure, which DFT may not use (12 atoms): 8 s on 4 vCPUs (Intel Xeon).", "Our DFT code, r²SCAN+rVV10 single point (12 atoms, 3×3×3 k-mesh, spin-polarised): 97 s on 4 vCPUs (Intel Xeon).", "Our DFT code, r²SCAN+rVV10 single point (12 atoms, 100 k-points): 24 s on 16 vCPUs (Intel Xeon).", "Our DFT code, r²SCAN+rVV10 relaxation (12 atoms, 3×3×3 k-mesh, 6 steps): 57 s on 16 vCPUs (Intel Xeon).", "Our DFT code, r²SCAN+rVV10 single point with band energies, 3 runs (12 atoms, 3×3×3 k-mesh): from 9 s (bands at 51 k-points) to 34 s (bands at 77 k-points) on 16 vCPUs, summing to 67 s."]}}